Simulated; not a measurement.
{"formula": "PdSeO3", "space_group": "P2_1/m", "property": "core-level binding energy in X-ray photoemission", "of": {"line": "O 1s"}, "method": {"name": "HSE06 without the valence electrons' spin–orbit coupling, with a core electron taken out of one atom in a supercell of 40 atoms, and the valence electrons relaxed (ΔSCF)", "program": "dft", "known_error": "In our tests without moments, this calculation in HSE06 missed 25 measured lines of B to Ti by 0.45 eV on average, mostly on the low side."}, "notes": ["The hole leaves the supercell charged. The DFT code adds 0.52 eV for its periodic images, with the electrons' permittivity of 3.9 to 5.6 that it gives in r²SCAN.", "Counted from the valence band's top, an energy tells as much of that top as of the atom's charge, and a spectrum that is counted from the Fermi level would lie higher.", "The sites of O are numbered as the structure lists them, and a value without a site is the mean over its atoms.", "The energies are the calculation's own, with no measured line to set their scale. In the supercell, the DFT code's search for a lower state of the electrons was off. Satellites, vibrations and surfaces are left out.", "The remaining notes are on the crystal's structure and ground state.", "In our tests on compounds of Rh, Ir, Pd, Pt or Au with oxygen or a halogen, the gap in r²SCAN+rVV10 was typically 30 to 50% narrower than HSE06's, which may itself be too wide."], "structure": {"cell": {"a": 3.87, "b": 6.385, "c": 6.112, "beta": 96.4}, "sites": [["Pd", "2a", 0, 0, 0], ["Se", "2e", 0.4376, 0.25, 0.6696], ["O", "2e", 0.2926, 0.25, 0.9411], ["O", "4f", 0.2966, 0.5395, 0.2901]], "relaxed_in": "r²SCAN+rVV10", "starting_structure": "a measured one from the Crystallography Open Database"}, "values": {"binding_energy_from_the_valence_band_top_eV": 528.7, "binding_energy_from_the_valence_band_top_by_site_eV": {"O1": 528.97, "O2": 528.56}, "counted_from": "the valence band's top"}, "ground_state": {"method": "r²SCAN+rVV10", "program": "dft", "energy_above_hull_meV_per_atom": 5, "magnetic_order": "none"}, "notes_on_the_results": {"notes": ["The same calculation in plain r²SCAN gives a mean of 530.24 eV. Part of that difference is the core's own, and alike in all of the element's crystals."]}, "run_times": {"this_property": ["HSE06 single point (10 atoms, 48 k-points): 10 s on 16 vCPUs (AMD EPYC).", "r²SCAN DFPT permittivity and Born charges with their ground state (10 atoms, 144 k-points, further k-points of its own for the field's response): 20 s on 16 vCPUs (AMD EPYC).", "pydefect, image-charge correction: 1 s on 4 vCPUs (AMD EPYC).", "HSE06 ΔSCF core-level binding energy from a ground state and a spin-polarised core-hole run, 2 runs (40 atoms, 12 k-points): 22 to 34 min each on 16 vCPUs (AMD EPYC).", "r²SCAN+rVV10 single point (10 atoms, 48 k-points): 10 s on 4 vCPUs (AMD EPYC).", "r²SCAN single point (10 atoms, 48 k-points): 8 s on 4 vCPUs (AMD EPYC).", "r²SCAN ΔSCF core-level binding energy from a ground state and a spin-polarised core-hole run, 2 runs (40 atoms, 12 k-points): 60 to 71 s each on 16 vCPUs (AMD EPYC).", "Together these used 16 vCPU-hours."]}}